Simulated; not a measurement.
{"material": "amorphous Al₀.₆Y₀.₄O₁.₅ on 3C-SiC", "family": "amorphous insulators on silicon, germanium and other cubic channels", "design": {"channel": "3C-SiC", "host": "Al", "guest": "Y", "share": 0.4, "nitrogen": 0}, "what": "one cell of amorphous Al₀.₆Y₀.₄O₁.₅", "formula": "Al26Y18O66", "method": "Quenched from the melt with the learned potential PET-MAD, which also gave the vibrations, and relaxed with its cell in r²SCAN (our DFT code). The gap with vibrations is from one snapshot, so its difference from the gap at rest is noisy. A gap is at Γ. It passes over one filled level for every 20 anions, and up to as many empty ones that are spread over fewer than ten atoms. The optical permittivity is from r²SCAN in VASP.", "check_against_measurements": {"summary": "This method failed its check, against internal photoemission from one group on 12 channels and photoemission from seven groups on silicon. Between channels, a change in the insulator's conduction edge over the channel's valence edge was 0.68 eV off (root mean square), where 0.5 was allowed and predicting no change gives 0.70. A change of insulator was 0.69 eV off for electrons, against 0.64, and 0.87 for holes, against 0.92. Without silica, both were about twice as far off as predicting no change. Against internal photoemission, the conduction edges of insulators other than silica lay 0.5 eV too low on silicon, on average, and 0.5 eV too high on germanium. Barriers for holes were 0.7 eV too high on average, and Al₂O₃'s and HfO₂'s on silicon 0.9 to 2.3 eV too high. Nine of the alloy channels weren't compared, SiGe among them. The channel's gap, which the barrier for electrons subtracts, is unchecked, as are the density, the permittivity and the bonds.", "properties": {}}, "caveats": ["By our own rule, a cell is partly crystallised if its cations' strongest Bragg peak is over half a perfect crystal's. Glassy ones have 0.15 to 0.4 of it, and some lie between.", "The hybrid's gaps of these glasses can miss those of real films by about 2 eV either way. Silica's is 9.9 eV against a measured 8.9 (Afanas'ev and Stesmans, 2000)."], "quench_ps": 13.8, "partly_crystallised": false, "density_g_cm3": 3.993, "optical_permittivity_zz": 3.19, "gap_ev": {"r2scan": 4.447, "hse06": 5.47, "dielectric_dependent_pbe0": 6.819, "dielectric_dependent_pbe0_with_vibrations": 6.478}, "cations": {"Al": {"anions_around": 4.423, "median_bond_angstrom": 1.799}, "Y": {"anions_around": 6.722, "median_bond_angstrom": 2.325}}, "largest_force_left_ev_angstrom": 0.044, "structure_from_learned_potential": {"lattice_angstrom": [[11.178, 0.0, 0.0], [0.0, 11.178, 0.0], [0.0, 0.0, 11.178]], "sites_fractional": [["Al", 0.2094, 0.2607, 0.3932], ["O", 0.6724, 0.7328, 0.7084], ["O", 0.3489, 0.5804, 0.8854], ["Al", 0.8974, 0.9058, 0.6688], ["O", 0.9551, 0.2384, 0.2131], ["O", 0.0316, 0.2466, 0.8112], ["O", 0.9619, 0.0184, 0.3816], ["Y", 0.5351, 0.5885, 0.5893], ["O", 0.1576, 0.4438, 0.1246], ["O", 0.588, 0.0548, 0.1383], ["O", 0.2064, 0.8875, 0.4048], ["O", 0.5496, 0.173, 0.7937], ["O", 0.9477, 0.579, 0.4186], ["O", 0.4304, 0.2479, 0.1235], ["Y", 0.5012, 0.9131, 0.0116], ["Al", 0.92, 0.1663, 0.3506], ["Y", 0.9277, 0.5845, 0.9475], ["O", 0.5102, 0.9502, 0.6433], ["Al", 0.698, 0.1344, 0.8516], ["Al", 0.4061, 0.7259, 0.8336], ["O", 0.3268, 0.3538, 0.4401], ["Al", 0.4662, 0.1234, 0.2093], ["Al", 0.0085, 0.0959, 0.8404], ["O", 0.728, 0.2946, 0.7722], ["Y", 0.8348, 0.608, 0.2636], ["O", 0.8638, 0.3996, 0.9412], ["O", 0.1094, 0.4636, 0.8597], ["O", 0.0479, 0.4835, 0.6138], ["O", 0.0987, 0.3901, 0.3662], ["Al", 0.9839, 0.4309, 0.4758], ["Y", 0.308, 0.5445, 0.3571], ["O", 0.2194, 0.2695, 0.0011], ["O", 0.9593, 0.5535, 0.1392], ["O", 0.2429, 0.9458, 0.6475], ["Al", 0.3925, 0.4352, 0.8015], ["Al", 0.4792, 0.2892, 0.4557], ["O", 0.4835, 0.7693, 0.1406], ["Y", 0.3707, 0.0786, 0.7488], ["O", 0.3797, 0.4811, 0.1812], ["O", 0.3341, 0.8544, 0.8889], ["O", 0.9317, 0.8329, 0.8056], ["Y", 0.5627, 0.7774, 0.3132], ["Al", 0.713, 0.3798, 0.9131], ["O", 0.3469, 0.0146, 0.1858], ["O", 0.176, 0.6562, 0.2616], ["Al", 0.851, 0.9272, 0.2981], ["Al", 0.1623, 0.3122, 0.8632], ["Al", 0.4867, 0.2305, 0.972], ["Y", 0.9134, 0.3843, 0.7407], ["O", 0.8353, 0.9952, 0.1553], ["Al", 0.0762, 0.3405, 0.2129], ["O", 0.7503, 0.409, 0.3297], ["O", 0.848, 0.0977, 0.8886], ["Y", 0.1387, 0.8766, 0.8095], ["Al", 0.77, 0.3124, 0.4579], ["Al", 0.6927, 0.6599, 0.8586], ["O", 0.9296, 0.2699, 0.4679], ["Al", 0.2895, 0.3229, 0.6089], ["O", 0.1924, 0.0778, 0.8372], ["O", 0.6302, 0.5937, 0.2248], ["O", 0.2073, 0.657, 0.5065], ["O", 0.0438, 0.988, 0.9648], ["O", 0.4102, 0.0886, 0.9493], ["O", 0.761, 0.1654, 0.3526], ["O", 0.5454, 0.7291, 0.9071], ["O", 0.2929, 0.3012, 0.7723], ["O", 0.4307, 0.2365, 0.6021], ["O", 0.003, 0.022, 0.6952], ["O", 0.6548, 0.2425, 0.9859], ["O", 0.5025, 0.1708, 0.3549], ["O", 0.655, 0.9654, 0.8696], ["O", 0.1658, 0.2391, 0.5558], ["Y", 0.8545, 0.9099, 0.9717], ["O", 0.45, 0.9273, 0.3967], ["Y", 0.5043, 0.5809, 0.064], ["Y", 0.7538, 0.1665, 0.1509], ["Y", 0.8376, 0.6381, 0.5875], ["O", 0.1178, 0.668, 0.9985], ["O", 0.7075, 0.9067, 0.3635], ["Y", 0.3492, 0.8204, 0.5409], ["Y", 0.2235, 0.0824, 0.0319], ["O", 0.648, 0.5205, 0.9345], ["O", 0.8244, 0.4318, 0.5609], ["O", 0.2519, 0.1087, 0.4003], ["O", 0.7873, 0.7209, 0.9755], ["O", 0.2119, 0.2542, 0.2288], ["O", 0.3049, 0.4811, 0.6523], ["O", 0.442, 0.6726, 0.4287], ["Al", 0.5835, 0.2861, 0.6846], ["Al", 0.3112, 0.9813, 0.3354], ["O", 0.6421, 0.2515, 0.5376], ["O", 0.8271, 0.5721, 0.7751], ["Y", 0.0663, 0.7504, 0.3982], ["O", 0.949, 0.8042, 0.5588], ["Al", 0.176, 0.5751, 0.6343], ["O", 0.753, 0.9636, 0.6369], ["Al", 0.6329, 0.5069, 0.3557], ["Al", 0.1128, 0.5929, 0.1382], ["Y", 0.618, 0.0398, 0.4728], ["Al", 0.1905, 0.594, 0.8832], ["O", 0.1641, 0.6791, 0.754], ["O", 0.6856, 0.6285, 0.4516], ["O", 0.5284, 0.4332, 0.7137], ["O", 0.5255, 0.4413, 0.4418], ["Al", 0.3004, 0.3504, 0.1219], ["O", 0.4453, 0.3785, 0.9393], ["O", 0.4189, 0.7078, 0.6821], ["Y", 0.1173, 0.0432, 0.5303], ["Al", 0.6374, 0.8936, 0.7204], ["O", 0.9107, 0.7849, 0.2745]]}, "structure_after_r2scan": {"lattice_angstrom": [[11.194, -0.059, -0.105], [-0.059, 11.056, -0.223], [-0.105, -0.223, 11.288]], "sites_fractional": [["Al", 0.2084, 0.2583, 0.3924], ["O", 0.6709, 0.7313, 0.7084], ["O", 0.3493, 0.5807, 0.8863], ["Al", 0.8961, 0.9086, 0.6667], ["O", 0.9504, 0.237, 0.2175], ["O", 0.0322, 0.2481, 0.8084], ["O", 0.9606, 0.018, 0.3814], ["Y", 0.5364, 0.5896, 0.5913], ["O", 0.1504, 0.44, 0.1316], ["O", 0.5855, 0.0591, 0.1368], ["O", 0.2075, 0.8842, 0.404], ["O", 0.5534, 0.1701, 0.7861], ["O", 0.9463, 0.5745, 0.4197], ["O", 0.4301, 0.2513, 0.1267], ["Y", 0.5031, 0.9124, 0.0096], ["Al", 0.9182, 0.165, 0.3519], ["Y", 0.9258, 0.5907, 0.9506], ["O", 0.5094, 0.9461, 0.6391], ["Al", 0.6988, 0.135, 0.8489], ["Al", 0.4036, 0.7252, 0.8316], ["O", 0.3272, 0.3524, 0.4415], ["Al", 0.4637, 0.1248, 0.2088], ["Al", 0.0085, 0.0987, 0.8388], ["O", 0.7296, 0.295, 0.773], ["Y", 0.8317, 0.602, 0.2667], ["O", 0.8695, 0.4026, 0.9396], ["O", 0.1134, 0.4621, 0.8589], ["O", 0.0471, 0.4869, 0.6157], ["O", 0.0994, 0.387, 0.3698], ["Al", 0.9845, 0.4299, 0.4778], ["Y", 0.3046, 0.5429, 0.3581], ["O", 0.2251, 0.2721, 0.9982], ["O", 0.9555, 0.5599, 0.1392], ["O", 0.2428, 0.9468, 0.6458], ["Al", 0.3961, 0.4355, 0.803], ["Al", 0.4784, 0.2879, 0.4581], ["O", 0.4881, 0.769, 0.1362], ["Y", 0.3722, 0.0809, 0.7493], ["O", 0.3758, 0.4851, 0.18], ["O", 0.3332, 0.8556, 0.8897], ["O", 0.9303, 0.8343, 0.7992], ["Y", 0.5603, 0.7741, 0.3115], ["Al", 0.7182, 0.381, 0.9144], ["O", 0.3457, 0.0128, 0.1842], ["O", 0.1753, 0.6552, 0.266], ["Al", 0.8485, 0.9247, 0.2958], ["Al", 0.1665, 0.3102, 0.8609], ["Al", 0.4895, 0.2352, 0.9786], ["Y", 0.915, 0.3861, 0.7406], ["O", 0.8338, 0.9943, 0.1562], ["Al", 0.0741, 0.3364, 0.2168], ["O", 0.7454, 0.4037, 0.3296], ["O", 0.8496, 0.0996, 0.8835], ["Y", 0.1385, 0.8799, 0.8012], ["Al", 0.7668, 0.312, 0.4582], ["Al", 0.6926, 0.6609, 0.858], ["O", 0.9285, 0.2716, 0.4694], ["Al", 0.291, 0.3218, 0.609], ["O", 0.1941, 0.0818, 0.8364], ["O", 0.6265, 0.5879, 0.2269], ["O", 0.2077, 0.6552, 0.5097], ["O", 0.0464, 0.9932, 0.9606], ["O", 0.4157, 0.0916, 0.9476], ["O", 0.7593, 0.1629, 0.3544], ["O", 0.5449, 0.7276, 0.9033], ["O", 0.2968, 0.2995, 0.7713], ["O", 0.431, 0.2362, 0.6006], ["O", 0.0047, 0.0236, 0.6926], ["O", 0.6578, 0.2442, 0.9858], ["O", 0.5003, 0.1688, 0.355], ["O", 0.6551, 0.9666, 0.8672], ["O", 0.1658, 0.2386, 0.5536], ["Y", 0.8574, 0.9163, 0.9677], ["O", 0.449, 0.9265, 0.3942], ["Y", 0.504, 0.5779, 0.0607], ["Y", 0.7502, 0.1677, 0.1558], ["Y", 0.8391, 0.6383, 0.5918], ["O", 0.1193, 0.6659, 0.0046], ["O", 0.7054, 0.9065, 0.3593], ["Y", 0.3519, 0.8215, 0.5393], ["Y", 0.2277, 0.0824, 0.0286], ["O", 0.6555, 0.5234, 0.9395], ["O", 0.8215, 0.4335, 0.5625], ["O", 0.2461, 0.1056, 0.3946], ["O", 0.7882, 0.7305, 0.9726], ["O", 0.2105, 0.2516, 0.2272], ["O", 0.3051, 0.4799, 0.6557], ["O", 0.4429, 0.671, 0.4288], ["Al", 0.5853, 0.2859, 0.685], ["Al", 0.3102, 0.9776, 0.332], ["O", 0.642, 0.2501, 0.5385], ["O", 0.8254, 0.573, 0.7767], ["Y", 0.0644, 0.7466, 0.4013], ["O", 0.9503, 0.8059, 0.5576], ["Al", 0.1795, 0.5758, 0.6362], ["O", 0.7508, 0.9632, 0.6362], ["Al", 0.6303, 0.5051, 0.3572], ["Al", 0.1104, 0.5918, 0.1405], ["Y", 0.6167, 0.0388, 0.4733], ["Al", 0.1909, 0.5957, 0.8864], ["O", 0.1665, 0.6793, 0.7597], ["O", 0.686, 0.6286, 0.4547], ["O", 0.5301, 0.4357, 0.7156], ["O", 0.5276, 0.439, 0.4441], ["Al", 0.2958, 0.351, 0.126], ["O", 0.4532, 0.3818, 0.9394], ["O", 0.4154, 0.7077, 0.6812], ["Y", 0.1171, 0.0413, 0.5279], ["Al", 0.6365, 0.8936, 0.7179], ["O", 0.9086, 0.7813, 0.2789]]}, "run_times": ["r²SCAN and HSE06 on the channel's crystal in our DFT code (8 atoms): 9 s on 16 vCPUs (AMD EPYC).", "melt, quench and vibrations of the glass with PET-MAD, 6 runs (110 atoms): 780 to 2,327 s each on 4 vCPUs (AMD EPYC, Intel Xeon).", "r²SCAN relaxation of the glass in our DFT code, 6 runs (110 atoms): 88 to 298 s each on 16 vCPUs (AMD EPYC, Intel Xeon).", "levels of the glass in our DFT code, once with HSE06 and twice with dielectric-dependent PBE0, 6 runs (110 atoms): 151 to 569 s each on 16 vCPUs (AMD EPYC).", "melt and quench of the insulator on the channel with PET-MAD, 10 runs (240 atoms): 718 to 1,574 s each on 16 vCPUs (AMD EPYC, Intel Xeon).", "r²SCAN relaxation of the stack in our DFT code, 10 runs (240 atoms): 72 to 208 s each on 16 vCPUs (AMD EPYC, Intel Xeon)."]}